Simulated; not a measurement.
{"formula": "TiNbC2", "space_group": "P4/mmm", "property": "orbital make-up of the electronic states", "method": {"name": "r²SCAN, with Löwdin's projections of the states", "program": "our DFT code", "known_error": "In our tests on 61 crystals, our DFT code and VASP agreed within 0.05 eV on a centre and 1 point on a share nine times in ten, but another choice of orbitals often changes a share by 10 to 60% of itself, and typically moves a centre by 0.1 eV, or by 0.3 for an early metal's d and 0.7 for a metal's p."}, "notes": ["Our DFT code projects the states on free atoms' orbitals, made orthogonal by Löwdin's method, and our own script averages over energy, so counts and shares are approximate.", "A shell's centre is the mean energy of the middle 80% of its filled states, over all its element's atoms, and its marks are the means around their 10% and 90% points. Its count includes its share of the bonds, so a formally empty shell has one too.", "Energies are from the Fermi level, and states are counted down to −17 eV. A shell may have gaps between its marks, so its centre is a mean and needn't be a level. Weight in a distant band can pull a mark far out, and the centre too.", "Densities of states are of both spins, and are converged to about 5%, except beside narrow peaks and in dips. Those at the Fermi level are averaged over about 0.1 eV, so beside a steep edge they take in its tail.", "The rest of the states lies in shells that aren't named, such as most elements' outer s, or in no orbital, as between the atoms. Most metals' empty p shells aren't projected on, so their neighbours' counts and shares take in part of that weight."], "caution": "The crystal's structure or ground state is in some doubt; see the notes after the results.", "values": {"filled_shells": {"Ti 3d": {"electrons_per_atom": 2.7, "centre_eV": -3.6, "lower_mark_eV": null, "upper_mark_eV": -1.1}, "Nb 4d": {"electrons_per_atom": 3.9, "centre_eV": null, "lower_mark_eV": null, "upper_mark_eV": -1.7}, "C 2p": {"electrons_per_atom": 3.3, "centre_eV": -3.99, "lower_mark_eV": -5.8, "upper_mark_eV": -1.8}}, "states_at_the_fermi_level_per_eV_per_atom": 0.3, "mean_states_per_eV_per_atom_in_ranges_from_the_fermi_level": {"−1.5 to 0 eV": 0.19, "−0.3 to 0 eV": 0.29, "0 to 0.3 eV": 0.32, "0 to 1.5 eV": 0.42}, "shares_at_the_fermi_level_percent": {"Ti 3d": 36, "Nb 4d": 35, "C 2p": 25, "the rest": 3}, "states_at_the_fermi_level_per_eV_per_atom_of_its_element": {"Ti 3d": 0.44, "Nb 4d": 0.42, "C 2p": 0.15}}, "structure": {"cell": {"a": 3.123, "c": 4.401}, "sites": [["Ti", "1a", 0, 0, 0], ["Nb", "1d", 0.5, 0.5, 0.5], ["C", "1b", 0, 0, 0.5], ["C", "1c", 0.5, 0.5, 0]], "relaxed_in": "r²SCAN", "starting_structure": "a calculated one from the Open Quantum Materials Database"}, "ground_state": {"method": "r²SCAN", "program": "our DFT code", "energy_above_hull_meV_per_atom": 7, "magnetic_order": "none"}, "notes_on_the_results": {"notes": ["Part of Nb 4d lies far down, among the s bands, which pull its lower mark down to −10.6 eV, and can pull its centre too, which comes out at −4.76 eV, so neither is given as a value.", "Part of Ti 3d lies far down, among the s bands, which pull its lower mark down to −8.5 eV, so that isn't given as a value.", "Within 1.5 eV of the Fermi level the density of states, per eV and atom and averaged over about 0.1 eV, is highest (0.62) at the upper end of that range. Within 1.5 eV of the Fermi level it is lowest (0.11) at −1.35 eV.", "The remaining notes are on the crystal's structure and ground state.", "The crystal lies 7 meV per atom above another structure of this formula, one from our own calculations in space group I4_1/amd."]}, "run_times": {"this_property": ["Our DFT code, r²SCAN single point with density of states (4 atoms, 968 k-points, 6,615-point k-mesh for the density of states): 13 s on 4 vCPUs (AMD EPYC)."]}}